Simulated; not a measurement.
{"property": "formation energy and charge levels of a defect in a 2D semiconductor or insulator", "host": "monolayer HfS₂ (1T)", "formula": "HfS2", "defect": "W on a site of Hf beside O on a site of S", "symbol": "W_Hf–O_S", "series": ["Atoms on a site of Hf, beside O on a site of S, in monolayer HfS₂, with what is put in changing", "Monolayers with W on the site of a cation beside O on the site of an anion, with the host changing"], "method": "Plane-wave PAW DFT in our DFT code, on a free-standing monolayer that repeats only in its plane, with no symmetry and no vibrations. r²SCAN+rVV10 made 77 rough relaxations in a cell of 36 sites at one k-point, from different sites, remade bonds, random moves and net spins, and from the lowest neutral shapes among 120 relaxations in a learned potential. The search had no starts from the learned potential PET-MAD. In 3,051 other cases its starts gave a neutral form over 0.1 eV (4% of a typical gap) below the other first starts' in 1.0%, and such a form of another defect in 2.4%. That test covered only neutral states. r²SCAN+rVV10 relaxed the lowest few at each charge in the main cell of 108 sites at Γ, and HSE06, which has no dispersion here, relaxed the lowest few of those, and each charge's shape at the next. r²SCAN+rVV10 also tried HSE06's lowest. rev-vdW-DF2 relaxed only r²SCAN+rVV10's lowest, or failing that HSE06's. Each of these three functionals has its own lattice, which is held. Forces were brought under 0.025 eV/Å. The charges from −2 to +2 were tried. The screened hybrid is a single point on HSE06's structure. It is r²SCAN with a share of exact exchange that follows the sheet's calculated screening, from 10% at short range to 100% at long range. Spin–orbit coupling is only in the values that name it, which are single points with any moment along the normal. Each listed charge's lowest state in the main cell was tested by our DFT code's search for lower electronic states. A charged cell is corrected to a lone defect by our own form of the dielectric-slab correction (after Komsa and others, Phys. Rev. X 4, 031044), with r²SCAN+rVV10's static polarisabilities and the far atoms' potentials.", "lab_check_and_known_error": "This kind missed its lab check for levels, sites and ionisation energies, and passed it for the type of doping. The levels were measured by tunnelling in Mo and W dichalcogenides on substrates, while these sheets are free, and are themselves uncertain by 0.1 to 0.35 eV. With spin–orbit shifts added, HSE06's one-electron levels missed 21 measured depths by 0.30 eV on average (14% of the gap, against a mark of 10%), mostly by being shallower, and ordered 87% of clearly different pairs rightly. Its charge transition levels missed 12 by 0.29 eV (15%), the screened hybrid's by 0.27 (14%), and both ordered only 55% rightly. HSE06 had the measured type of doping in 24 of 26 cases, and the site, shape or spin in 10 of 14, some of them measured on thicker crystals, and two hosts' ionisation energies missed by 3% on average. Before doubtful measurements were set aside those were 25 of 29, 10 of 15 and, for three hosts, 6%. No formation energy was checked against a measurement. In r²SCAN+rVV10, and mostly in Mo and W dichalcogenides, a cell about twice as large moved formation energies and levels by 0.02 eV on average (under 1% of the mean energy or gap), though a shallow carrier's can move by 0.2. In that functional VASP repeated 49 formation energies to 0.02 eV on average (0.7% of their mean size), and 99 levels to under 0.01 eV (0.3% of the gap). In 59 cases from across this kind, a search with three times the starts found an HSE06 state that was over 0.1 eV lower (4% of a typical gap) at 10 of 195 charges, by up to 0.85 eV, though at none in a Mo or W dichalcogenide.", "definitions": "A defect counts as named while its guests stay near their sites and no other atom leaves its own by most of a bond. Other defects of the same atoms, such as swaps, weren't searched in full. Charge transition levels are thermodynamic, between the lowest shapes and spins found at each charge, and include the weakly screened energy of charging a sheet in vacuum. Of the band gaps, only the screened hybrid's and G₀W₀'s have that energy too, so a level just beyond another method's edge (a negative depth) can be inside a free sheet's gap. The screened hybrid's depths can be a few tenths of an eV too large, as its gap is mostly wider than G₀W₀'s and lacks spin–orbit coupling. A substrate or a dielectric would narrow the gap, and make donors and acceptors shallower. A carrier spreads over the cell if its mean weight on the outer half of the atoms is over 60% of that on all. A charge that is only such a carrier isn't counted, and a method that doesn't hold a charge has no value for its levels. A defect that is positive at mid-gap acts as a donor, and one that is negative as an acceptor, while a neutral one may still be a deep trap. There two charges are given where a level lies within 0.1 eV, and a neutral defect's spread carrier counts as given up. The screening length is 2π times the in-plane polarisability. One-electron levels are Kohn–Sham eigenvalues above that method's valence band, aligned by the far atoms with no charge correction. They're among the ten bands on either side of the last filled one, less those that spread over the cell. Without spin or spin–orbit coupling each holds two electrons. HSE06's solid reservoirs have r²SCAN+rVV10's cells, which are scaled to its own minimum unless they hold layers, chains or molecules. In a limit that is rich in one of the host's elements, the monolayer sets the other's, and no further compound is considered. A method in which the monolayer is unstable against its elements has no such limits. Heights count from the bent sheet, and nearest atoms are in Å from the defect's middle, with z along the normal. Moments are Hirshfeld's. A small v is a vacancy.", "notes": ["At the charge -2, HSE06 didn't hold a further electron at the defect."], "host_values": {"lattice_constants_Å": {"HSE06": [3.649], "r²SCAN+rVV10": [3.633], "rev-vdW-DF2": [3.629]}, "bonds_in_HSE06_Å": {"Hf–S": [2.55]}, "band_gap_eV": {"HSE06": 2.18, "screened hybrid": 3.05, "r²SCAN+rVV10": 1.63, "rev-vdW-DF2": 1.22, "r²SCAN+rVV10 with spin–orbit coupling": 1.56, "G₀W₀ from r²SCAN, on HSE06's structure": 3.04}, "valence_band_from_the_vacuum_eV": {"HSE06": -7.06, "screened hybrid": -7.5, "r²SCAN+rVV10": -6.71, "rev-vdW-DF2": -6.52, "r²SCAN+rVV10 with spin–orbit coupling": -6.64}, "static_screening_length_in_r²SCAN+rVV10_Å": 101.8, "carriers_trapped_by_the_perfect_sheet": {"about": "In the same cells and methods, the sheet with no defect was searched for a pair of holes or of electrons that traps itself, from joined atoms and broken bonds, and in HSE06 for a single carrier, from a few distortions. A positive depth means that they are lower trapped than in the band, and a negative one that the state is metastable. No barrier to trapping was calculated, and none of this was checked against a measurement.", "states": [{"carriers": "two holes", "structure_in_HSE06": "Of the host's atoms, these have drawn together: S–S from 3.65 to 2.09 Å. Of the host's atoms, these have drawn apart: Hf–S from 2.55 to 3.66 Å (×2). The sheet bends by 0.2 Å across the cell.", "transition": "(+2/0)", "above_the_valence_band_eV": {"HSE06": -0.27, "screened hybrid": 0.06, "r²SCAN+rVV10": -0.7}}]}, "formation_energy_eV_per_formula_unit": {"HSE06": -5.32, "r²SCAN+rVV10": -5.21, "rev-vdW-DF2": -4.72}}, "formation_energy_when_neutral_eV": {"from bcc W, O₂ gas, hcp Hf and α-S": {"HSE06": 2.5, "r²SCAN+rVV10": 2.34, "rev-vdW-DF2": 2.01}, "on the two limits": "They are lower bounds, since a guest's own compounds with the host's elements may form first, which can raise them by several eV.", "Hf-rich, with W from bcc W and O from O₂ gas": {"HSE06": -0.16, "r²SCAN+rVV10": -0.27, "rev-vdW-DF2": -0.34}, "S-rich, with W from bcc W and O from O₂ gas": {"HSE06": -2.82, "r²SCAN+rVV10": -2.87, "rev-vdW-DF2": -2.7}}, "energy_to_part_it_into_its_two_neutral_defects_eV": {"HSE06": -0.33, "r²SCAN+rVV10": -0.34, "rev-vdW-DF2": -0.36}, "charge_with_the_Fermi_level_at_mid_gap": {"HSE06": "0", "screened hybrid": "0", "r²SCAN+rVV10": "0", "rev-vdW-DF2": "+1 or 0"}, "charges_stable_within_the_gap": {"HSE06": [2, 1, 0, -1], "screened hybrid": [2, 1, 0, -1]}, "charge_transition_levels": [{"transition": "(+2/+1)", "from_the_vacuum_eV": {"HSE06": -6.8, "screened hybrid": -6.79, "r²SCAN+rVV10": -6.66, "rev-vdW-DF2": -6.46, "r²SCAN+rVV10 with spin–orbit coupling": -6.66}, "above_the_valence_band_eV": {"HSE06": 0.25, "screened hybrid": 0.7, "r²SCAN+rVV10": 0.05, "rev-vdW-DF2": 0.06, "r²SCAN+rVV10 with spin–orbit coupling": -0.02}, "below_the_conduction_band_eV": {"HSE06": 1.93, "screened hybrid": 2.35, "r²SCAN+rVV10": 1.58, "rev-vdW-DF2": 1.16, "r²SCAN+rVV10 with spin–orbit coupling": 1.58}}, {"transition": "(+1/0)", "from_the_vacuum_eV": {"HSE06": -6.17, "screened hybrid": -6.2, "r²SCAN+rVV10": -6.07, "rev-vdW-DF2": -6.0, "r²SCAN+rVV10 with spin–orbit coupling": -6.07}, "above_the_valence_band_eV": {"HSE06": 0.89, "screened hybrid": 1.29, "r²SCAN+rVV10": 0.64, "rev-vdW-DF2": 0.52, "r²SCAN+rVV10 with spin–orbit coupling": 0.57}, "below_the_conduction_band_eV": {"HSE06": 1.29, "screened hybrid": 1.76, "r²SCAN+rVV10": 0.99, "rev-vdW-DF2": 0.7, "r²SCAN+rVV10 with spin–orbit coupling": 0.99}}, {"transition": "(0/-1)", "from_the_vacuum_eV": {"HSE06": -5.53, "screened hybrid": -5.58, "r²SCAN+rVV10": -5.51, "rev-vdW-DF2": -5.51, "r²SCAN+rVV10 with spin–orbit coupling": -5.49}, "above_the_valence_band_eV": {"HSE06": 1.53, "screened hybrid": 1.91, "r²SCAN+rVV10": 1.2, "rev-vdW-DF2": 1.01, "r²SCAN+rVV10 with spin–orbit coupling": 1.15}, "below_the_conduction_band_eV": {"HSE06": 0.65, "screened hybrid": 1.14, "r²SCAN+rVV10": 0.42, "rev-vdW-DF2": 0.22, "r²SCAN+rVV10 with spin–orbit coupling": 0.42}}], "agreement_of_the_methods": "HSE06, r²SCAN+rVV10 and rev-vdW-DF2 agree on the sign of the formation energy from the elements, and span 0.49 eV, or 20% of the largest. HSE06, screened hybrid, r²SCAN+rVV10 and rev-vdW-DF2 agree on its charge at mid-gap, though a level lies close to there. From the vacuum, the 4 functionals' (+2/+1) levels span 0.34 eV, or 16% of HSE06's gap. From the vacuum, the 4 functionals' (+1/0) levels span 0.20 eV, or 9% of HSE06's gap. From the vacuum, the 4 functionals' (0/-1) levels span 0.07 eV, or 3% of HSE06's gap.", "states": [{"charge": 2, "method": "HSE06", "net_spin_μB": 0, "structure": "One W lies 0.45 Å along the normal and 0.35 Å sideways from a site of Hf, with 5 S at 2.17, 2.31 (×2) and 2.39 (×2) Å and 6 Hf at 3.56 (×2), 3.74 (×2) and 3.97 (×2) Å. One O lies 0.46 Å inwards and 0.37 Å sideways from a site of S, with 2 Hf at 1.95 Å. Around a taken site of Hf, S–S has closed from 3.65 to 3.11 Å. The two sites are 2.55 Å apart. Of the host's atoms, these have drawn together: Hf–Hf from 3.65 to 3.28 Å. The W and the O are 3.18 Å apart.", "Bader_charges_e": ["W +1.97", "O -1.25"], "one_electron_levels_in_the_gap_eV": {"HSE06": ["1.36: empty, 49% on W, 40% on S, 11% on Hf", "1.72 (×2): empty, 46% on S, 36% on W, 17% on Hf"], "r²SCAN+rVV10 with spin–orbit coupling": ["0.74 (×2): empty", "0.98 (×2): empty", "1.19 (×2): empty"]}, "charge_correction_eV": 1.89, "nearest_atoms": ["W 0.00 -1.41 -0.47", "O 0.00 1.41 1.00", "Hf 1.64 2.14 0.22", "Hf -1.64 2.14 0.22", "S 0.00 -3.21 -1.69", "S 1.55 -2.03 1.24", "S -1.55 -2.03 1.24", "S -1.65 -0.07 -1.38", "S 1.65 -0.07 -1.38", "S 0.00 3.18 -1.43", "S 1.79 4.28 1.48", "S -1.79 4.28 1.48", "Hf -1.94 -4.34 0.07", "Hf 1.95 -4.34 0.07", "S 3.57 0.98 1.45", "S -3.57 0.98 1.45", "Hf 3.69 -1.08 0.00", "Hf -3.69 -1.08 0.00"], "next_states_found": [{"higher_by_eV": {"HSE06": 0.17}, "net_spin_μB": 0, "structure": "One W lies 0.23 Å along the normal and 0.14 Å sideways from a site of Hf, with 1 O at 1.85 Å, 5 S at 2.28, 2.30, 2.51 and 2.54 (×2) Å and 6 Hf at 3.52, 3.54, 3.70, 3.73 and 3.81 (×2) Å. One O lies 0.68 Å inwards and 0.20 Å sideways from a site of S, with 1 W at 1.85 Å and 2 Hf at 2.33 and 2.36 Å. The two sites are 2.55 Å apart. The W and the O are 1.85 Å apart."}]}, {"charge": 1, "method": "HSE06", "net_spin_μB": 1, "structure": "One W lies 0.08 Å along the normal and 0.18 Å sideways from a site of Hf, with 1 O at 1.86 Å, 5 S at 2.41 (×2), 2.50 (×2) and 2.54 Å and 6 Hf at 3.46 (×2), 3.64 (×2) and 3.77 (×2) Å. One O lies 0.75 Å inwards and 0.16 Å sideways from a site of S, with 1 W at 1.86 Å and 2 Hf at 2.29 Å. The two sites are 2.55 Å apart. The W and the O are 1.85 Å apart.", "largest_moments_μB": ["W 0.74"], "Bader_charges_e": ["W +2.13", "O -1.22"], "one_electron_levels_in_the_gap_eV": {"HSE06": ["0.16: up, filled, 46% on S, 44% on W, 9% on Hf", "1.82: up, empty, 46% on W, 28% on S, 16% on Hf, 10% on O", "2.05: up, empty, 36% on W, 31% on S, 24% on Hf, 10% on O", "2.01: down, empty, 38% on S, 34% on Hf, 27% on W", "2.05: down, empty, 33% on S, 31% on W, 30% on Hf, 6% on O"], "r²SCAN+rVV10 with spin–orbit coupling": ["0.27: filled", "1.03: empty", "1.21: empty", "1.28: empty", "1.44: empty", "1.52: empty"]}, "charge_correction_eV": 0.46, "nearest_atoms": ["W 0.00 -0.88 -0.01", "O 0.00 0.88 0.57", "Hf -1.81 2.06 -0.20", "Hf 1.81 2.06 -0.21", "S 1.68 -1.98 1.33", "S -1.67 -1.98 1.33", "S 0.00 -2.98 -1.44", "S 1.79 -0.11 -1.58", "S -1.79 -0.11 -1.58", "S 0.00 3.16 -1.60", "S 1.78 4.09 1.31", "S -1.78 4.09 1.31", "S 3.53 1.04 1.34", "S -3.53 1.04 1.34", "Hf 1.80 -4.20 -0.07", "Hf -1.80 -4.20 -0.07", "Hf 3.63 -1.05 -0.10", "Hf -3.63 -1.05 -0.10"], "next_states_found": [{"higher_by_eV": {"HSE06": 0.01}, "net_spin_μB": 1, "structure": "One W lies 0.41 Å along the normal and 0.41 Å sideways from a site of Hf, with 5 S at 2.18 and 2.40 (×4) Å and 6 Hf at 3.50 (×2), 3.66 (×2) and 3.96 (×2) Å. One O lies 0.50 Å inwards and 0.36 Å sideways from a site of S, with 2 Hf at 1.95 Å. Around a taken site of Hf, S–S has closed from 3.65 to 3.19 Å. The two sites are 2.55 Å apart. Of the host's atoms, these have drawn together: Hf–Hf from 3.65 to 3.28 Å. The W and the O are 3.19 Å apart."}]}, {"charge": 0, "method": "HSE06", "net_spin_μB": 2, "structure": "One W lies 0.08 Å sideways from a site of Hf, with 1 O at 2.07 Å, 5 S at 2.46 (×3) and 2.52 (×2) Å and 6 Hf at 3.44 (×2), 3.59 (×2) and 3.67 (×2) Å. One O lies 0.80 Å inwards and 0.05 Å sideways from a site of S, with 1 W at 2.07 Å and 2 Hf at 2.10 Å. The two sites are 2.55 Å apart. The W and the O are 2.08 Å apart.", "largest_moments_μB": ["W 1.45", "S 0.07", "S 0.07", "S 0.06", "S 0.06"], "Bader_charges_e": ["W +1.86", "O -1.31"], "one_electron_levels_in_the_gap_eV": {"HSE06": ["0.42: up, filled, 47% on W, 42% on S, 10% on Hf", "0.50: up, filled, 49% on W, 37% on S, 8% on Hf, 6% on O", "1.93: up, empty, 44% on W, 30% on S, 19% on Hf, 7% on O"], "r²SCAN+rVV10 with spin–orbit coupling": ["0.46: filled", "0.61: filled", "1.17: empty"]}, "nearest_atoms": ["W 0.00 -0.99 -0.10", "O 0.00 0.99 0.53", "Hf -1.72 1.99 -0.15", "Hf 1.72 1.99 -0.15", "S 1.70 -2.01 1.35", "S -1.70 -2.01 1.35", "S 0.00 -3.03 -1.46", "S 1.81 -0.09 -1.61", "S -1.81 -0.09 -1.61", "S 0.00 3.19 -1.61", "S -1.78 4.09 1.32", "S 1.78 4.09 1.32", "S 3.54 1.04 1.34", "S -3.54 1.04 1.34", "Hf -3.58 -1.06 -0.09", "Hf 3.59 -1.06 -0.09", "Hf 1.81 -4.18 -0.03", "Hf -1.81 -4.18 -0.03"]}, {"charge": -1, "method": "HSE06", "net_spin_μB": 3, "structure": "One W lies 0.12 Å along the normal from a site of Hf, with 1 O at 2.29 Å, 5 S at 2.46 and 2.51 (×4) Å and 6 Hf at 3.48 (×2) and 3.54 (×4) Å. One O lies 0.72 Å inwards from a site of S, with 2 Hf at 2.03 Å and 1 W at 2.29 Å. The two sites are 2.55 Å apart. The W and the O are 2.29 Å apart.", "largest_moments_μB": ["W 2.07", "S 0.10", "S 0.09", "S 0.09", "S 0.08", "S 0.08", "Hf 0.07"], "Bader_charges_e": ["W +1.59", "O -1.31"], "one_electron_levels_in_the_gap_eV": {"HSE06": ["0.73: up, filled, 49% on W, 36% on S, 11% on Hf", "0.79 (×2): up, filled, 50% on W, 36% on S, 12% on Hf"], "r²SCAN+rVV10 with spin–orbit coupling": ["0.66: filled", "0.76: filled", "0.81: filled"]}, "charge_correction_eV": 0.46, "nearest_atoms": ["W 0.00 -1.07 -0.20", "O 0.00 1.07 0.62", "Hf 1.67 1.97 -0.09", "Hf -1.68 1.98 -0.09", "S 1.73 -2.02 1.36", "S -1.73 -2.02 1.36", "S 0.00 -3.15 -1.53", "S 1.81 -0.05 -1.61", "S -1.81 -0.05 -1.61", "S 0.00 3.21 -1.59", "Hf -1.78 -4.13 -0.02", "Hf -3.54 -1.06 -0.09", "Hf 1.78 -4.13 -0.03", "Hf 3.54 -1.06 -0.10", "S -1.79 4.12 1.35", "S 1.79 4.12 1.35", "S -3.56 1.04 1.35", "S 3.56 1.04 1.34"]}], "run_times": ["r²SCAN+rVV10 single point in our DFT code (36 atoms): 14 s on 4 vCPUs (AMD EPYC).", "r²SCAN+rVV10 rough relaxations of the search, up to eight in turn, in our DFT code, 21 runs (36 atoms): 71 to 1,595 s each on 4 vCPUs (AMD EPYC 9755).", "relaxations with a learned potential, and not DFT (36 atoms): 11 s on one shared H100.", "r²SCAN+rVV10 single point in our DFT code, 6 runs (108 atoms): 45 to 258 s each on 16 vCPUs (AMD EPYC, AMD EPYC 9755).", "r²SCAN+rVV10 relaxation in our DFT code, 12 runs (108 atoms): 286 to 1,271 s each on 16 vCPUs (AMD EPYC 9755, Intel Xeon 6975P-C).", "HSE06 single point in our DFT code (108 atoms): 14 s on one H200.", "HSE06 relaxation in our DFT code, 12 runs (108 atoms): 17 to 38 s each on one H100.", "HSE06 search for a lower electronic state in our DFT code, 5 runs (108 atoms): 50 to 85 s each on one H100.", "r²SCAN+rVV10 search for a lower electronic state in our DFT code, 4 runs (108 atoms): 592 to 1,061 s each on 16 vCPUs (AMD EPYC 9755).", "screened hybrid single point in our DFT code (108 atoms): 819 s on 16 vCPUs (AMD EPYC).", "screened hybrid single point with a search for a lower electronic state in our DFT code, 4 runs (108 atoms): 66 to 202 s each on one H100.", "rev-vdW-DF2 single point in our DFT code (108 atoms): 36 s on 16 vCPUs (AMD EPYC).", "rev-vdW-DF2 relaxation with a search for a lower electronic state in our DFT code, 4 runs (108 atoms): 235 to 855 s each on 16 vCPUs (AMD EPYC 9755).", "r²SCAN+rVV10 spin–orbit single point in our DFT code (108 atoms): 107 s on 32 vCPUs (AMD EPYC).", "r²SCAN+rVV10 spin–orbit single point with a search for a lower electronic state in our DFT code, 4 runs (108 atoms): 28 to 55 s each on one H100."]}